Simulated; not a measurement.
{"formula": "Y3Sb", "space_group": "P4_2/n", "property": "relaxed structure and formation energy", "method": {"name": "r²SCAN+rVV10", "program": "dft", "known_error": "On compounds with a large volume per atom in our tests, it missed measured formation enthalpies by 0.06 eV per atom and volumes by 1.7% on average. Its competing phases and elements may have used one too. Put on one zero, their energies agreed within 0.13 meV per atom in nine of ten, but about one magnetic run in fifty ended in another state."}, "notes": ["A learned potential took the relaxation's first steps, and DFT finished it. No distortion of lower symmetry was looked for, except any that an order of spins or orbitals brings, so the crystal may be unstable against one.", "The values with spin–orbit coupling rest on a further run, with no atom moved and the spins started along c. All the others leave it out.", "The hull is built from a list of measured and predicted phases of these elements, in the same method. Most of those were relaxed by a learned potential and then loosely by DFT, which in a few left the potential's cell as it was.", "In our tests the cohesive energies of 22 transition metals missed by 0.4 eV per atom on average, and a compound carries its elements' errors in proportion.", "The states at the Fermi level are averaged over about 0.1 eV.", "A label such as Y1 counts that element's sites, in the structure's order."], "caution": "Some of these results are doubtful; see the notes after them.", "structure": {"origin_choice": 2, "cell": {"a": 12.384, "c": 6.192}, "sites": [["Y", "8g", 0.0368, 0.5777, 0.23], ["Y", "8g", 0.1074, 0.2176, 0.0367], ["Y", "8g", 0.1404, 0.6674, 0.7139], ["Sb", "8g", 0.05, 0.2063, 0.5425]], "relaxed_in": "r²SCAN+rVV10", "before_relaxation": {"source": "a calculated one from the Materials Project", "space_group": "P4_2/n", "origin_choice": 2, "cell": {"a": 12.453, "c": 6.218}, "sites": [["Y", "8g", 0.0344, 0.574, 0.2326], ["Y", "8g", 0.1074, 0.2186, 0.0356], ["Y", "8g", 0.1402, 0.6657, 0.7137], ["Sb", "8g", 0.0494, 0.2075, 0.5421]]}}, "values": {"formation_energy_eV_per_atom": -0.734, "energy_above_hull_meV_per_atom": 11, "cohesive_energy_eV_per_atom": 4.69, "band_gap_eV": 0.0, "states_at_fermi_level_per_eV_per_atom": 0.74, "unenhanced_sommerfeld_coefficient_mJ_per_K2_per_mol_of_atoms": 1.76, "density_g_per_cm3": 5.43, "volume_Å3_per_atom": 29.68, "magnetic_order": "antiferromagnetic", "kind_of_order_is_decided_in_this_method": false, "net_moment_μB_per_formula_unit": 0.0, "formation_energy_with_spin_orbit_eV_per_atom": -0.733, "band_gap_with_spin_orbit_eV": 0.0, "states_at_fermi_level_with_spin_orbit_per_eV_per_atom": 0.75, "dimensions_of_bonding": 3, "is_polar": false, "nearest_neighbours_Å": {"Y–Sb": 3.12}, "neighbours": {"Y1": "3 Sb (1 at 3.12, 1 at 3.21 and 1 at 3.25 Å) and 10 Y at 3.44 to 3.96 Å", "Y2": "4 Sb (2 at 3.14, 1 at 3.17 and 1 at 3.22 Å) and 8 Y at 3.51 to 3.86 Å", "Y3": "2 Sb at 3.19 and 3.24 Å and 12 Y at 3.40 to 3.92 Å", "Sb": "9 Y at 3.12 to 3.25 Å"}, "lowest_mixture_of_other_formulas": [{"formula": "Y5Sb3", "space_group": "P6_3/mcm", "share_of_atoms": 0.667, "formation_energy_eV_per_atom": -1.117, "structure_is_from": "the Materials Project"}, {"formula": "Y", "share_of_atoms": 0.333}], "energy_above_that_mixture_meV_per_atom": 11}, "notes_on_the_results": {"notes": ["The formation energy is relative to hcp Y (ferromagnetic in r²SCAN+rVV10, unlike the real metal; the moments lower it by about 40 meV per atom) and rhombohedral Sb.", "Learned potentials relaxed some other structures of this formula and put them higher, and DFT didn't calculate them. The nearest is in space group P6_3/mmc, and is estimated to lie about 210 meV per atom higher.", "The relaxed crystal is itself among the listed phases, one from the Materials Project, and the Materials Project or the COD lists a sample in its space group.", "The magnetic order is undecided, since the lowest states are too close to rank with confidence. DFT often gives a metal weak moments that the real one lacks, so this one's may not be real.", "In its magnetic order, a distortion shifts atoms by up to 0.02 Å, which is averaged out in the structure that is given."]}, "run_times": {"relaxation_and_ground_state": ["The learned potential PET-MAD, first guess at the structure, which DFT may not use (32 atoms): 14 s on 4 vCPUs (AMD EPYC).", "r²SCAN+rVV10 single point, 35 runs: from 16 s (32 atoms, 72 k-points, light settings) to 33 min (64 atoms, 48 k-points, spin-polarised, light settings) on 16 vCPUs, summing to 3.4 h.", "r²SCAN+rVV10 relaxation, 7 runs (spin-polarised): from 2.2 min (32 atoms, 54 k-points, 5 steps) to 17 min (64 atoms, 3×3×3 k-mesh, 5 steps) on 16 vCPUs (AMD EPYC), summing to 57 min.", "r²SCAN+rVV10 single point, 2 runs (spin-polarised, light settings): 23 min (64 atoms, 36 k-points) and 27 min (32 atoms, 72 k-points) on 16 vCPUs (AMD EPYC).", "r²SCAN+rVV10 single point with band energies (64 atoms, 48 k-points, bands at 63 k-points, spin-polarised): 9.7 min on 16 vCPUs (AMD EPYC).", "r²SCAN+rVV10 single point with density of states (64 atoms, 16 k-points, 128-point k-mesh for the density of states, spin-polarised): 4.5 min on 16 vCPUs (AMD EPYC).", "r²SCAN+rVV10+SOC single point with density of states (64 atoms, 16 k-points, 128-point k-mesh for the density of states): 3.3 h on 32 vCPUs (AMD EPYC).", "Together these used 192 vCPU-hours."]}}